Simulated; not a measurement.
{"formula": "YSc3Zn2", "space_group": "Pmc2_1", "property": "optical response and colour of a metal", "method": {"name": "r²SCAN", "program": "dft", "known_error": "In our tests on 21 metals, its reflectance near 633 nm missed the measured one by 4 percentage points in the median, but by 19 to 28 in copper, TiN and AuAl₂, and in an earlier test by 38 in VN."}, "notes": ["The spectrum is that of independent particles, without local fields or spin–orbit coupling. The free electrons' damping isn't calculated, but taken as 0.1 eV. The transitions between bands are smeared by 0.1 eV, and their lifetimes, which would smooth peaks and dips, are left out.", "A reflectance is a flat surface's at normal incidence, and the colour is that of its mirror reflection in daylight. They and ε are means over polarisations. The film is free-standing and has that mean ε, and the sunlight is AM1.5G. The sphere is far smaller than the wavelength, and a value for a range is a mean over photon energy.", "The lowest plasmon is taken as the first energy at which ε₁ rises through zero with an ε₂ under 2, or under 5 if that zero is sharp. The strongest peak of energy loss can lie far higher. Over 8 eV ε₁ often grazes zero, so the plasmon can be many eV wide, and another zero could have counted. Its energy hasn't been tested against measurement."], "structure": {"cell": {"a": 4.709, "b": 8.519, "c": 6.562}, "sites": [["Y", "2a", 0, 0.0556, 0], ["Sc", "2a", 0, 0.3342, 0.3471], ["Sc", "2b", 0.5, 0.1887, 0.6814], ["Sc", "2b", 0.5, 0.4434, 0.0358], ["Zn", "2a", 0, 0.3538, 0.7726], ["Zn", "2b", 0.5, 0.1511, 0.2589]], "relaxed_in": "r²SCAN", "starting_structure": "a calculated one from the Alexandria database"}, "values": {"unscreened_plasma_energy_of_free_electrons_eV": 1.49, "least_unscreened_plasma_energy_over_polarisations_eV": 1.43, "polarisation_of_plasmon_and_onset": "none, as they are those of the mean ε", "lowest_plasmon_eV": 13.06, "interband_onset_eV": null, "reflectance_percent": {"450 nm": 51, "550 nm": 52, "633 nm": 58, "650 nm": 58}, "permittivity_at_633_nm": {"ε1": -4.6, "ε2": 17}, "interband_ε2": {"0.5 eV": 50, "0.75 eV": 49, "1 eV": 45, "1.25 eV": 34, "1.5 eV": 28, "2 eV": 17, "3 eV": 10, "5 eV": 4.4}, "plasmonic_quality_−ε1/ε2_at_633_nm": 0.27, "colour_CIELAB": {"L*": 78, "a*": 2, "b*": 2, "C*": 3}, "sunlight_absorbed_by_an_opaque_piece_percent": 42, "daylight_through_a_10_nm_film_percent": 29, "width_of_hyperbolic_range_eV": 0.0, "absorption_of_a_small_sphere_in_water_um2_per_um3": {"400 to 700 nm": 20, "700 to 1350 nm": 4.8}, "mean_interband_ε2_from_800_to_2500_nm": 41}, "ground_state": {"method": "r²SCAN", "program": "dft", "energy_above_hull_meV_per_atom": 24, "magnetic_order": "none"}, "notes_on_the_results": {"notes": ["The free electrons' plasma energy is 1.49 eV (1.4 along a, 1.6 along b and 1.5 along c). The mean ε₁ first rises through zero at 0.10 eV, but with an ε₂ of 158 that is too damped to count as a plasmon. The lowest zero that is sharp, or has little loss, is the plasmon at 13.06 eV.", "Up to 8 eV, the mean ε₂ of the transitions between bands has a local peak of 6.6 at 6.4 eV. It is already over 1 at 0.3 eV, the lowest energy that is looked at, so no onset is given. A clear window, in which it stays under 1 just above the plasmon, is looked for only where the plasmon lies under 5 eV.", "At 633 nm, depending on the polarisation, it reflects 53% along a, 61% along b and 58% along c, a contrast of 8 points.", "Between 0.5 and 5 eV, a small sphere of it in water absorbs with its most prominent peak at 4.92 eV, where its cross-section for each volume is 85 μm² per μm³ and ε is −1.4 + 4.2i for the polarisation that absorbs most. The sphere's plasmon needs ε₁ near −3.5 and a small ε₂.", "From 4.66 eV to 5.47 eV, ε₁ is negative for one polarisation and positive for another, and that is the widest of several such stretches. But to count as hyperbolic it has to be larger in size than ε₂ in both, and no such range is 0.05 eV wide. Within that stretch it comes nearest at 5.16 eV, where ε is 1.0 + 4.6i along a, −0.24 + 4.4i along b and −0.84 + 3.9i along c."]}, "run_times": {"this_property": ["r²SCAN single point with independent-particle optics (12 atoms, 224 k-points, 112-point k-mesh for the optics, 185 bands, k·p interpolation between the k-points): 3.1 min on 4 vCPUs (AMD EPYC)."]}}